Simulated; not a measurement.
{"material": "amorphous La₅₄Hf₄₆ oxide", "family": "amorphous high-κ oxides", "design": {"base": "Hf", "second": "La", "second_percent": 54, "third": null, "third_percent": 0, "fourth": null, "fourth_percent": 0, "nitrogen": 0}, "nominal_atomic_percent": {"Hf": 16.85, "La": 19.78, "O": 63.37}, "method": "One cell of this glass, which learned potentials quenched from the melt and DFT then relaxed. One cell's values scatter about the glass's. Springs kept the hot anions from pairing. So fast a quench leaves more disorder than a real glass has, and the composition may really crystallise or unmix. VASP then calculated the cells in r²SCAN+rVV10 at one k-point, without spin. A cell counts as relaxed if no force is over 0.15 eV/Å. A learned potential proposes how the ions follow a strain or a field, and directions in which it slides are pinned. That can leave one cell's modulus a fifth too high. The moduli are Voigt's averages, an upper bound. Neighbours are counted within 1.32 times the cation's usual distance to its three nearest anions, and their means are over the cations. The mean bond length averages each kind of bond's median. The formation energy is from the elements' crystals and molecules, whose runs had their own cutoff and k-meshes, with no correction. The electrons' responses are plain r²SCAN's. The spectrum is of independent electrons on a finer mesh, with the empty bands raised by HSE06's shift. Tauc's line is fitted where α is 30,000 to 200,000 per cm, and no gap is given where it ends well below the cells' lowest transitions. The index is at 633 nm, from ε∞ in a finite field, with that spectrum's dispersion.", "check_against_measurements": {"summary": "Against measurements on dense films and bulk glasses of oxides and oxynitrides, this method's mean error, and its root-mean-square error in a change, were: density 1% low and 5% (45 cases); Young's modulus 18% low and 21% (29 cases); index 1% high and 3% (34 cases); dielectric constant κ 3% low and 37% (76 cases); Tauc gap 13% low and 23% (31 cases, and 1 with no value). Over amorphous materials of all sorts, they were 1% high and 2% for 50 bond lengths, and 1% high and 13% for 53 coordination numbers. No formation energy or thermal conductivity was compared.", "properties": {"density": {"bar": "met", "least_change_taken_as_resolved": "12%"}, "Young's modulus": {"bar": "missed, with an error in a change of 21% (23% among films), against a bar of 11% and 64% for predicting no change", "least_change_taken_as_resolved": "26%"}, "refractive index": {"bar": "missed, with an error in a change of 4.1% among films, against a bar of 3.5% and 19% for predicting no change", "least_change_taken_as_resolved": "7%"}, "dielectric constant κ": {"bar": "missed, with an error in a change of 37% (45% among films), against a bar of 15% and 90% for predicting no change", "least_change_taken_as_resolved": "57%"}, "Tauc gap": {"bar": "missed, with an error in a change of 23%, against a bar of 9% and 39% for predicting no change", "least_change_taken_as_resolved": "26%"}, "mean bond length": {"bar": "missed, with an error in a change of 2.7% among films, against a bar of 2% and 22% for predicting no change", "least_change_taken_as_resolved": "4%"}, "mean coordination number": {"bar": "missed, with an error in a change of 13% (15% among films), against a bar of 10% and 69% for predicting no change", "least_change_taken_as_resolved": "17%"}}}, "known_limit": "In the comparison with measurements, five of nine films with much La or Zr had a calculated κ of 1.6 to 1.8 times the measured one, though two of LaLuO₃ had a third too little. So a rise in κ that comes from adding either may not be real.", "atoms_in_the_cell": {"Hf": 17, "La": 20, "O": 64}, "density_g_per_cm3": 7.487, "youngs_modulus_gpa": 87.342, "mean_coordination": 6.486, "mean_bond_length_angstrom": 2.315, "formation_energy_ev_per_atom": -3.736, "static_dielectric_constant": 22.046, "refractive_index": 2.064, "tauc_gap_ev": 5.304, "bulk_modulus_gpa": 102.317, "shear_modulus_gpa": 32.165, "electronic_dielectric_constant": 4.133, "hse06_gap_between_levels_at_gamma_ev": 5.065, "failures": [], "structure_from_the_learned_potential": {"cubic_cell_side_angstrom": 11.564, "positions_angstrom": {"Hf": [[6.85, 0.942, 6.432], [0.469, 11.062, 3.213], [7.435, 8.609, 9.585], [6.475, 10.77, 0.307], [8.846, 2.415, 8.454], [1.346, 7.712, 7.258], [0.721, 6.948, 10.266], [7.803, 6.406, 4.201], [1.701, 3.226, 3.424], [3.425, 4.88, 8.485], [9.594, 10.991, 9.213], [11.139, 7.523, 4.487], [0.522, 0.806, 6.463], [6.329, 2.839, 11.515], [10.449, 3.381, 5.129], [4.379, 10.392, 7.713], [2.84, 9.618, 5.043]], "La": [[6.224, 3.332, 3.346], [3.659, 2.178, 6.106], [0.124, 1.898, 0.491], [4.02, 8.057, 10.115], [8.802, 0.958, 3.097], [8.758, 5.354, 10.712], [9.476, 6.661, 7.285], [9.915, 9.226, 1.112], [3.66, 0.808, 1.984], [3.449, 4.674, 0.496], [1.368, 10.35, 10.744], [6.419, 7.01, 1.245], [0.235, 3.734, 8.937], [9.642, 10.147, 5.944], [6.579, 4.827, 7.94], [3.294, 1.474, 9.623], [6.034, 9.915, 3.788], [3.787, 6.097, 4.991], [2.294, 8.091, 2.15], [10.864, 5.157, 1.803]], "O": [[4.083, 8.281, 4.057], [9.132, 7.729, 5.042], [7.349, 2.74, 7.09], [5.887, 8.942, 11.128], [2.408, 5.159, 3.528], [10.528, 0.179, 1.9], [7.769, 6.683, 8.955], [4.825, 6.216, 9.083], [7.693, 11.18, 5.044], [1.359, 8.501, 9.087], [1.393, 1.261, 2.682], [10.658, 0.624, 4.79], [6.66, 4.89, 0.282], [0.164, 7.105, 2.632], [2.413, 3.213, 8.079], [1.977, 8.075, 11.435], [3.57, 2.58, 3.808], [3.509, 10.505, 9.503], [1.01, 1.887, 9.971], [8.906, 9.16, 8.255], [7.919, 10.496, 10.376], [8.66, 2.944, 4.454], [10.769, 6.832, 11.485], [5.611, 0.906, 11.239], [1.115, 2.615, 5.365], [9.408, 4.415, 8.493], [7.512, 3.167, 9.861], [3.009, 8.968, 7.036], [8.421, 0.433, 7.703], [11.032, 11.147, 7.687], [4.399, 3.58, 10.068], [5.917, 5.562, 3.764], [7.587, 5.748, 6.116], [2.438, 0.638, 0.146], [4.133, 6.876, 0.846], [1.611, 7.827, 5.016], [7.472, 2.291, 1.516], [5.088, 10.516, 1.777], [10.673, 10.089, 10.653], [4.804, 3.017, 1.368], [2.058, 5.422, 10.083], [10.695, 3.985, 11.244], [10.62, 2.447, 7.069], [0.038, 6.35, 8.446], [4.496, 10.637, 5.586], [7.826, 10.589, 1.786], [5.243, 0.697, 7.631], [8.68, 5.75, 2.543], [2.482, 6.087, 7.136], [4.555, 4.378, 6.792], [11.14, 3.315, 3.246], [5.833, 1.704, 4.905], [9.808, 1.332, 9.842], [11.147, 8.225, 6.493], [2.382, 0.586, 7.296], [1.173, 10.832, 5.26], [10.757, 9.433, 3.804], [1.522, 3.683, 1.376], [10.646, 5.423, 5.178], [0.663, 9.813, 1.475], [2.504, 10.331, 3.155], [8.189, 7.744, 11.365], [5.778, 9.159, 8.377], [7.044, 8.004, 3.292]]}}, "structure_relaxed_by_dft": {"cubic_cell_side_angstrom": 11.488, "positions_angstrom": {"Hf": [[6.792, 0.946, 6.311], [0.532, 11.017, 3.234], [7.366, 8.555, 9.534], [6.452, 10.705, 0.306], [8.76, 2.387, 8.357], [1.353, 7.65, 7.185], [0.699, 6.861, 10.177], [7.845, 6.306, 4.172], [1.703, 3.304, 3.398], [3.379, 4.845, 8.397], [9.512, 10.929, 9.177], [11.032, 7.513, 4.47], [0.575, 0.809, 6.458], [6.219, 2.785, 11.384], [10.376, 3.294, 5.063], [4.337, 10.344, 7.657], [2.87, 9.504, 5.008]], "La": [[6.233, 3.346, 3.285], [3.652, 2.21, 6.062], [0.149, 1.872, 0.489], [3.963, 8.028, 10.056], [8.751, 0.911, 3.021], [8.689, 5.288, 10.733], [9.401, 6.645, 7.28], [9.889, 9.027, 1.201], [3.701, 0.776, 1.92], [3.476, 4.657, 0.472], [1.299, 10.258, 10.677], [6.347, 6.971, 1.282], [0.203, 3.666, 8.9], [9.592, 10.124, 5.946], [6.533, 4.795, 7.934], [3.276, 1.421, 9.572], [6.046, 9.787, 3.768], [3.695, 5.862, 4.799], [2.241, 7.985, 2.174], [10.92, 5.167, 1.851]], "O": [[4.081, 8.131, 4.035], [9.062, 7.714, 5.05], [7.288, 2.734, 6.97], [5.845, 8.893, 11.077], [1.94, 5.393, 3.22], [10.573, 0.279, 1.924], [7.699, 6.632, 8.934], [4.752, 6.153, 9.074], [7.672, 11.112, 4.959], [1.381, 8.411, 9.03], [1.605, 1.289, 2.886], [10.645, 0.737, 4.816], [6.519, 4.812, 0.341], [11.358, 7.306, 2.516], [2.396, 3.154, 8.031], [1.896, 7.962, 11.385], [3.637, 3.418, 4.031], [3.483, 10.42, 9.467], [0.962, 1.741, 9.846], [8.853, 9.088, 8.21], [7.801, 10.486, 10.253], [8.571, 2.897, 4.398], [10.657, 6.758, 11.374], [5.46, 0.862, 11.169], [1.159, 2.641, 5.352], [9.332, 4.387, 8.489], [7.413, 3.126, 9.761], [2.98, 8.911, 7.008], [8.344, 0.408, 7.606], [10.993, 11.106, 7.69], [4.428, 3.503, 10.019], [5.92, 5.575, 3.693], [7.567, 5.683, 6.083], [2.39, 0.592, 0.184], [4.07, 6.857, 0.903], [1.574, 7.784, 4.94], [7.39, 2.163, 1.436], [5.081, 10.414, 1.79], [10.54, 10.0, 10.62], [4.738, 2.935, 1.406], [2.033, 5.337, 10.015], [10.671, 3.962, 11.206], [10.542, 2.461, 7.03], [0.061, 6.272, 8.336], [4.541, 10.502, 5.55], [7.813, 10.489, 1.77], [5.235, 0.712, 7.567], [8.657, 5.597, 2.483], [2.482, 6.012, 7.007], [4.546, 4.333, 6.768], [11.09, 3.244, 3.182], [5.694, 1.599, 4.732], [9.709, 1.353, 9.781], [11.076, 8.209, 6.47], [2.461, 0.514, 7.25], [1.205, 10.758, 5.262], [10.672, 9.483, 3.839], [1.64, 3.526, 1.323], [10.523, 5.389, 5.024], [0.689, 9.792, 1.488], [2.535, 10.236, 3.147], [8.125, 7.698, 11.321], [5.713, 9.073, 8.339], [7.155, 7.931, 3.232]]}}, "run_times": ["melt and quench on the learned potential PET-MAD-S 1.6 (with VASP's single points, to correct its pressure), 6 runs (101 atoms): 5,491 to 16,414 s each on 4 vCPUs (AMD EPYC, Intel Xeon).", "r²SCAN+rVV10 relaxation in VASP, 6 runs (101 atoms): 766 to 2,063 s each on 16 vCPUs (AMD EPYC, Intel Xeon).", "r²SCAN response to a field in VASP, 4 runs (101 atoms): 2,119 to 4,916 s each on 16 vCPUs (AMD EPYC, Intel Xeon).", "r²SCAN response to a field in VASP (again, by damped steps, as the Born charges had missed their sum rule), 2 runs (101 atoms): 3,139 to 5,193 s each on 16 vCPUs (AMD EPYC).", "r²SCAN+rVV10 force constants in VASP, 4 runs (101 atoms): 1,765 to 1,999 s each on 16 vCPUs (AMD EPYC, Intel Xeon).", "r²SCAN+rVV10 elastic constants in VASP, 6 runs (101 atoms): 2,030 to 3,718 s each on 16 vCPUs (AMD EPYC, Intel Xeon).", "HSE06 levels in VASP, 4 runs (101 atoms): 314 to 878 s each on 16 vCPUs (AMD EPYC).", "r²SCAN optical spectrum in VASP, 4 runs (101 atoms): 855 to 2,179 s each on 16 vCPUs (AMD EPYC, Intel Xeon)."]}